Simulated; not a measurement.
{"formula": "K3Y3ZrS8", "space_group": "R-3m", "property": "refractive index and optical absorption", "method": {"name": "r²SCAN+rVV10 by independent particles, moved to HSE06's gap, without excitons, local fields, phonons or spin–orbit coupling", "program": "dft", "known_error": "In our tests on 54 crystals with direct gaps over 1.2 eV, it missed the refractive index measured below the gap by 3% on average, while Abbe numbers were about a quarter too high, and absorption near the edge was often only half the measured."}, "notes": ["The onsets share the error of HSE06's gap. In our tests on 150 semiconductors to which it gave 1 to 4 eV, HSE06 missed the measured gap by 0.3 eV on average, and was up to about 1 eV too narrow in ionic ones.", "The remaining notes are on the crystal's structure and ground state.", "The gap in r²SCAN+rVV10 is typically 20 to 30% too narrow, by our tests."], "values": {"refractive_index_at_long_wavelengths": 2.21, "electronic_permittivity": 4.87, "refractive_index_at_589_nm": 2.34, "refractive_index_at_589_nm_by_polarisation": {"across c": 2.4, "along c": 2.2}, "birefringence_at_long_wavelengths": 0.149, "birefringence_at_589_nm": 0.198, "abbe_number": 11, "onset_of_direct_absorption_at_1_per_μm_eV": 3.07, "onset_above_band_gap_eV": 0.27, "onset_of_direct_absorption_at_10_per_μm_eV": 3.59, "direct_absorption_at_589_nm_per_μm": 0, "efficiency_of_an_ideal_solar_cell_0.5_μm_thick_by_direct_absorption_percent": 3.8}, "structure": {"cell": {"a": 7.884, "c": 22.132}, "sites": [["K", "9d", 0.5, 0, 0.5], ["Y", "9e", 0.5, 0, 0], ["Zr", "3a", 0, 0, 0], ["S", "6c", 0, 0, 0.2655], ["S", "18h", 0.1585, 0.8415, 0.0653]], "relaxed_in": "r²SCAN+rVV10", "starting_structure": "a calculated one from the Alexandria database"}, "ground_state": {"method": "r²SCAN+rVV10", "program": "dft", "energy_above_hull_meV_per_atom": 0, "magnetic_order": "none"}, "notes_on_the_results": {"notes": ["Every transition is moved up by 0.59 eV, which makes the least direct gap 2.79 eV, as in HSE06. That is also its band gap.", "The transition across r²SCAN+rVV10's least direct gap, at Γ, is weak: its Kane energy 2|p|²/m is 0.03 eV, as a mean over polarisations (0.05 across c and 0.00 along c). That is summed over the 2 transitions within about 0.03 eV of the lowest. The first transition at that point whose mean Kane energy is 1 eV or more lies 0.78 eV higher.", "Some polarisation reaches 1 per μm at 3.04 eV, and at 3.24 eV all of them do, a spread of 0.20 eV. By axis, it is first reached at 3.04 eV across c and 3.24 eV along c.", "Up to 10 eV, the mean ε₂, smoothed by 0.1 eV, has peaks of 5.3 at 4.2 eV, 4.1 at 5.4 eV and 6.5 at 7.5 eV.", "Sunlight (AM1.5G) offers 3.1 mA/cm² above the band gap of 2.79 eV, of which a film 500 nm thick on a mirror, with no reflection at its front, absorbs 1.7. With only the radiative loss of a perfect absorber with that gap, a film's efficiency would be 3.8%."]}, "run_times": {"this_property": ["HSE06 single point with band energies (15 atoms, 25 k-points, bands at 3 k-points): 19 s on 16 vCPUs (AMD EPYC).", "r²SCAN+rVV10 single point with independent-particle optics (15 atoms, 50 k-points, 152 bands, k·p interpolation between the k-points): 40 s on 4 vCPUs (AMD EPYC).", "r²SCAN+rVV10 single point with independent-particle optics (15 atoms, 50 k-points, 1 k-point for the optics, 47 empty bands): 20 s on 4 vCPUs (AMD EPYC).", "Together these used 9.1 vCPU-minutes."]}}